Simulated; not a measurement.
{"formula": "Sr2CaBi2", "space_group": "P-3m1", "property": "orbital make-up of the electronic states", "method": {"name": "r²SCAN+rVV10, with Löwdin's projections of the states", "program": "our DFT code", "known_error": "In our tests on 61 crystals, our DFT code and VASP agreed within 0.05 eV on a centre and 1 point on a share nine times in ten, but another choice of orbitals often changes a share by 10 to 60% of itself, and typically moves a centre by 0.1 eV, or by 0.3 for an early metal's d and 0.7 for a metal's p."}, "notes": ["Our DFT code projects the states on free atoms' orbitals, made orthogonal by Löwdin's method, and our own script averages over energy, so counts and shares are approximate.", "A shell's centre is the mean energy of the middle 80% of its filled states, over all its element's atoms, and its marks are the means around their 10% and 90% points. Its count includes its share of the bonds, so a formally empty shell has one too.", "Energies are from the valence-band top, and states are counted down to −17 eV. A shell may have gaps between its marks, so its centre is a mean and needn't be a level. Weight in a distant band can pull a mark far out, and the centre too.", "The shares of the highest filled and the lowest empty state are means over any states that are degenerate with them. Those within 0.3 eV can differ, since a flatter band nearby can outweigh that state.", "The rest of the states lies in shells that aren't named, such as most elements' outer s, or in no orbital, as between the atoms. At the lowest empty state it is so large that the named shells are a poor description. Most metals' empty p shells aren't projected on, so their neighbours' counts and shares take in part of that weight.", "The empty d shells of Sr and Ca are projected on for the shares, and not for the counts.", "The d shells of Sr and Ca are wide enough to take in part of the neighbours' states, so their weight in the filled states can be too high.", "These states are calculated without spin–orbit coupling, which would split Bi 6p, and could mix or swap the make-up of the band edges.", "The remaining notes are on the crystal's structure and ground state.", "The ground state's two gaps alone don't show whether spin–orbit coupling has inverted the bands.", "Without spin–orbit coupling, the gap in r²SCAN+rVV10 of a compound of Pb, Bi or Po can be far wider than the real one, as it is in PbTe and Bi₂Te₃.", "With spin–orbit coupling a gap in r²SCAN+rVV10 is usually too narrow, unless the bands are inverted, so it needn't be nearer the real one than the gap without."], "structure": {"cell": {"a": 5.554, "c": 7.14}, "sites": [["Sr", "2d", "1/3", "2/3", 0.3107], ["Ca", "1a", 0, 0, 0], ["Bi", "2d", "1/3", "2/3", 0.7955]], "relaxed_in": "r²SCAN+rVV10", "starting_structure": "a guess, made by putting other elements into another crystal's structure, and relaxing or resizing it with learned potentials"}, "values": {"filled_shells": {"Bi 6s": {"electrons_per_atom": 1.8, "centre_eV": -10.24, "lower_mark_eV": -10.5, "upper_mark_eV": -9.7}, "Bi 6p": {"electrons_per_atom": 4.9, "centre_eV": -1.69, "lower_mark_eV": -2.8, "upper_mark_eV": -0.8}}, "shares_within_0.3_eV_of_the_valence_band_top_percent": {"Bi 6p": 74, "Sr 4d": 16, "Bi 6s": 3, "Ca 3d": 2, "the rest": 4}, "shares_within_0.3_eV_of_the_conduction_band_bottom_percent": {"Sr 4d": 53, "Ca 3d": 19, "Bi 6s": 6, "Bi 6p": 4, "the rest": 18}, "shares_of_the_highest_filled_state_percent": {"Bi 6p": 80, "Sr 4d": 9, "Bi 6s": 5, "the rest": 6}, "shares_of_the_lowest_empty_state_percent": {"Bi 6s": 26, "Ca 3d": 6, "Sr 4d": 3, "Bi 6p": 2, "the rest": 62}}, "ground_state": {"method": "r²SCAN+rVV10", "program": "our DFT code", "energy_above_hull_meV_per_atom": 64, "magnetic_order": "none"}, "run_times": {"this_property": ["Our DFT code, r²SCAN+rVV10 single point with density of states, 2 runs (5 atoms, 144 k-points, 1,152-point k-mesh for the density of states): 9 to 10 s each on 16 vCPUs (AMD EPYC).", "Of these, the runs added for the analysis of the shells (methods run: r²SCAN+rVV10) used 2.7 vCPU-minutes.", "Of these, the runs added for the analysis of the band edges (methods run: r²SCAN+rVV10) used 2.4 vCPU-minutes.", "A calculation may also rest on runs that weren't added for it."]}}